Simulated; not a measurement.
{"fragment": "Mo(cyclo[CCHCHCHCH])Cp", "formula": "MoC10H9", "abbreviations": {"Cp": "cyclopentadienyl, C5H5"}, "face": "hexagonal MoSi₂(10-11)", "about": "Part of a network of reactions for the thermal atomic layer deposition of MoSi2 on itself. The slab was cut from the crystal at rev-vdW-DF2's lattice (a = 4.612, c = 6.600 Å), and is 6.8 Å thick, with its lowest 45% of atoms held and Si outermost. In rev-vdW-DF2 it had the lowest surface energy, by only 0.7%, of 24 endings of 6 low-index faces that aren't polar, each in its smallest cell, at chemical potentials midway between those of the film's equilibria with its two neighbouring solids. In rev-vdW-DF2's tests of this slab with Cl, CO and an adatom, a finer k-mesh than the energies' moved an energy of adsorption by up to 0.02 eV (1.5%), a wider cell (where the site was the same) by 0.02 eV (1.3%), and more held layers by 0.03 eV (2.0%), where the percentages are of those energies' mean size. The solid MoSi2 of a cycle's reactions is the usual form, against which this one's static energy is +0.028 eV an atom in rev-vdW-DF2. The film is taken to be this form of the crystal, though it may grow in another, or be amorphous.", "method": "Plane-wave PAW DFT. rev-vdW-DF2 made the structures and vibrations, from starts that learned potentials proposed, and r²SCAN+rVV10, optB88-vdW and RPBE are single points on those structures. optB88-vdW is close kin to rev-vdW-DF2, so their agreement shows little, and RPBE has no dispersion, so it binds large fragments too weakly. A star marks what is adsorbed. Each fragment is alone in its cell on a clean face, where a film that grows is crowded and rough. Energies are electronic, with no zero-point energy unless they say so. The slab is Mo30Si70, with its lowest 45 atoms held, in a cell of 1.78 nm² by 25 Å, with a dipole correction. Its k-mesh is 2×2 shifted for structures and 2×2 shifted for energies, which are extrapolated from a Gaussian smearing of 0.2 eV. Each energy had a search for lower electronic states. rev-vdW-DF2's also tested for a magnet, and the other methods have spin only where it found one. Free molecules and solids were relaxed in rev-vdW-DF2 too, in cells and meshes of their own, and each method has one cutoff for them and the slab. Atoms count as bonded within 1.22 times the sum of their covalent radii plus 0.1 Å, and hollows of different stacking aren't told apart. Wavenumbers are with the slab held still, so by the reduced mass the stretch of a bond to one of its atoms is too low, by up to about half where that atom is much the lighter.", "search": "The learned potential PET-MAD relaxed 112 starts, which were made by docking it at random sites. It then tried 96 changes to the lowest. Another learned potential relaxed 144 more starts. DFT relaxed 3 of the proposed structures.", "known_errors": ["Against 9 binding energies of H, O and small molecules on Ru, Rh and Ir, derived from measurements, the mean absolute error was 0.33 eV (29% of the mean size) in rev-vdW-DF2, 0.49 (43%) in r²SCAN+rVV10, 0.33 (29%) in optB88-vdW and 0.29 (25%) in RPBE. In rev-vdW-DF2, all of them were too strong. RPBE's error is mostly that of NH₃ and two alkanes, which it binds too weakly or not at all. In rev-vdW-DF2, 7 differences between them of over 0.2 eV (0.61 on average) were 25% off, and 100% had the right sign. So rev-vdW-DF2 missed our pass mark (0.2 eV and 25%, with differences under 50% off and 85% right in sign). Trends between faces are barely tested. No measured case had a halogen, a precursor or a large ligand, or was on Mo or a compound.", "In all 26 whole reactions that were checked against tabulated enthalpies (of metal halides, carbonyls and RuO₄), all four methods put the way from the gaseous precursor to the film too far uphill, by a mean 1.6 to 1.9 eV a molecule (47% to 57% of the mean size). Their spread doesn't show this error, and how it's shared among the steps is unknown.", "A random 75 early fragments were searched again, about three times as hard and from another seed. In rev-vdW-DF2 that found a state over 0.1 eV lower (3% of a mean formation energy) in 6 of them, by at most 0.8 eV. The larger ones among them had had about 50 to 65 starts on PET-MAD, where later ones have 112."], "first_starts_that_became_something_else_on_PET-MAD": {"Mo([CH]1[CH][CH][C]([CH]2[CH][CH][CH][CH]2)[CH]1)*": 14, "MoH(cyclo[CCHCHCHCH])2*": 1, "MoH(cyclo[CCCHCHCH])(Cp)*": 1, "Mo(cyclo[CCHCCHCH])(Cp)* + H*": 1}, "formation_energy_eV": {"reaction": "Mo(solid) + 10 CH4(g) → Mo(cyclo[CCHCHCHCH])(Cp)* + 15.5 H2(g)", "rev-vdW-DF2": 9.8, "r²SCAN+rVV10": 11.02, "optB88-vdW": 9.79, "RPBE": 12.47, "range": "2.68 eV, 25% of their mean size (1.23 eV without RPBE)", "signs": "agree"}, "in_rev-vdW-DF2": {"bonded": "Mo to 1 Mo and 4 Si; C to 1 Si (×2)", "bonds_to_the_slab_Å": {"Mo1–Si(s)": [2.48, 2.55, 2.58, 2.62], "Mo1–Mo(s)": [3.22], "C12–Si(s)": [1.92], "C13–Si(s)": [2.08]}, "own_bonds_Å": {"Mo1–C2": 2.32, "Mo1–C4": 2.33, "C2–C4": 1.43, "Mo1–C6": 2.36, "C4–C6": 1.42, "Mo1–C8": 2.38, "C6–C8": 1.43, "Mo1–C10": 2.35, "C2–C10": 1.43, "C8–C10": 1.42, "Mo1–C12": 2.31, "C12–C13": 1.5, "C13–C15": 1.45, "C15–C17": 1.39, "C12–C19": 1.43, "C17–C19": 1.41}, "bader_charge_e": -0.64, "bader_charges_e": {"Mo1": 0.75, "C2": -0.13, "C4": -0.12, "C6": -0.14, "C8": -0.12, "C10": -0.11, "C12": -0.77, "C13": -0.41, "C15": -0.04, "C17": -0.03, "C19": -0.06}, "work_function_eV": {"clean": 5.08, "with_it": 4.32}, "d_band_centre_of_the_bonded_atoms_when_clean_eV": -0.27, "largest_move_of_a_slab_atom_Å": 0.3, "poses_and_their_eV_above_it_on_the_structures_mesh": [["Mo to 1 Mo and 4 Si; C to 1 Si (×2)", 0.0], ["Mo to 1 Mo and 4 Si; C to 2 Si", 0.07], ["Mo to 1 Mo and 4 Si; C to 1 Si", 0.32]], "structure_Å": "Mo1 0.00 0.00 1.14; C2 -0.15 -1.32 3.05; H3 0.48 -2.20 3.18; C4 -1.44 -1.29 2.44; H5 -1.99 -2.14 2.04; C6 -1.93 0.05 2.49; H7 -2.91 0.38 2.16; C8 -0.94 0.85 3.15; H9 -1.02 1.92 3.35; C10 0.15 0.01 3.49; H11 1.06 0.33 3.99; C12 2.27 0.09 1.59; C13 3.01 1.37 1.83; H14 2.44 2.29 1.97; C15 4.10 1.04 2.73; H16 4.80 1.77 3.14; C17 4.13 -0.33 2.93; H18 4.89 -0.88 3.48; C19 3.04 -0.91 2.25; H20 2.84 -1.98 2.18; Mo(s) -1.46 0.05 -1.73; Si(s) 0.74 1.31 -1.01; Si(s) 0.02 -1.95 -0.40; Si(s) 2.09 -0.60 -0.20; Si(s) -1.44 1.88 0.10; Si(s) 3.78 1.73 -0.07"}, "run_times": ["a search for a fragment's poses with the learned potential PET-MAD (120 atoms): 1,393 s on 16 vCPUs (AMD EPYC).", "relaxations with a learned potential, and not DFT (120 atoms): 40 s on one shared H100.", "rev-vdW-DF2 relaxation of a slab, 4 runs (100 to 120 atoms): 159 to 553 s each on 16 vCPUs (AMD EPYC, Intel Xeon).", "rev-vdW-DF2 single point on a slab, with a search for lower electronic states, 4 runs (100 to 120 atoms): 22 to 465 s each on 16 vCPUs (AMD EPYC, Intel Xeon).", "r²SCAN+rVV10 single point on a slab, with a search for lower electronic states, 2 runs (100 to 120 atoms): 117 to 365 s each on 16 vCPUs (AMD EPYC, Intel Xeon).", "optB88-vdW single point on a slab, with a search for lower electronic states, 2 runs (100 to 120 atoms): 34 to 87 s each on 16 vCPUs (AMD EPYC, Intel Xeon).", "RPBE single point on a slab, with a search for lower electronic states, 2 runs (100 to 120 atoms): 27 to 29 s each on 16 vCPUs (AMD EPYC).", "rev-vdW-DF2 force constants of an adsorbate by finite differences in the DFT code, 4 runs (120 atoms): 680 to 711 s each on 16 vCPUs (AMD EPYC)."]}